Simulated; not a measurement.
{"formula": "AgCuHgSiS4", "space_group": "I-4", "property": "point defect", "of": {"defect": "Mg on Cu's site"}, "method": {"name": "HSE06 supercell at one k-point, with the atoms held where r²SCAN left them after a search in PBEsol, and corrected for its size", "program": "VASP 6.6.1, with our DFT code for the band gap and the permittivities, and pydefect 0.10.1 for the correction", "known_error": "Twenty donors' levels were 0.13 eV from measured ones on average, but the eight deeper than 0.1 eV were 0.3 off and the worst 1.2."}, "notes": ["Charges from +1 to −1 were calculated, in a supercell of 48 atoms whose images lie 10.3 Å apart. There, at one mean-value k-point, away from Γ, VASP relaxed ten defect structures with PBEsol, and then, with r²SCAN, the best at each charge that the defect held. A relaxation stops, often at its first step in the second functional, once it is predicted to gain under 4 meV more in the first or 8 meV in the second, and that gain is counted. One that runs out of steps may have up to 50 meV left. The size correction (after Kumagai and Oba) uses a static permittivity of 10.4 to 15.5 by axis.", "Only the nearest neighbours are listed, so longer bonds may be left out.", "A shallow level's depth isn't the hybrid's own, since the model takes its mass and permittivity from the study in r²SCAN.", "The remaining notes are on the crystal's structure and ground state.", "r²SCAN puts Cu's and Ag's filled d levels too high, so such a compound's gap is typically 0.6 to 1.1 eV too narrow, and can close."], "caution": "Some of these results are doubtful; see the notes after them.", "structure": {"cell": {"a": 5.574, "c": 10.657}, "sites": [["Ag", "2a", 0, 0, 0], ["Cu", "2b", 0, 0, 0.5], ["Hg", "2c", 0, 0.5, 0.25], ["Si", "2d", 0, 0.5, 0.75], ["S", "8g", 0.197, 0.2662, 0.6277]], "relaxed_in": "r²SCAN", "starting_structure": "a calculated one from the Open Quantum Materials Database"}, "values": {"host_band_gap_eV": 1.46, "stable_charges": [1, 0], "transition_levels": [{"charges": "+1/0", "above_valence_band_eV": 1.45, "below_conduction_band_eV": 0.01, "kind": "shallow donor"}]}, "ground_state": {"method": "r²SCAN", "program": "our DFT code", "energy_above_hull_meV_per_atom": 7, "magnetic_order": "none"}, "notes_on_the_results": {"notes": ["VASP then ran HSE06 on two of the defect's structures and on the perfect cell, with the atoms held. Those are the states that were stable in r²SCAN or might become so, and the hybrid hasn't tested any other charge. The valence-band top is the perfect cell's highest level, moved by r²SCAN's step from its k-point to the true top, and the gap of 1.5 eV is HSE06's by our DFT code. These values leave out spin–orbit coupling, which narrows the ground state's gap by 0.03 eV.", "As the Fermi level rises through the gap, the defect's charge goes from +1 to 0. (+1/0) is shallow: no deeper state of its electron was found, and a hydrogen-like model with a calculated band mass of 0.19 free-electron masses binds it by roughly 0.014 eV. No negative state was found to be stable in the gap.", "Counting from the valence-band top, the study from r²SCAN's energies, in the same gap, has (+1/0) shallow, about 0.014 eV from the conduction-band bottom by a hydrogen-like model.", "At a charge of +1, it has 4 S at 2.41 Å, where Cu had 4 S at 2.29 Å.", "In HSE06 some of the charge is in a band at a charge of 0, so that state is left out.", "At a charge of −1 the extra electrons spread widely from each of the search's usual starting structures that settled in PBEsol, whose conduction band lies too low. So four distorted starting structures were relaxed again at a k-point where that band lies 0.53 eV higher. None gave a settled structure with those electrons localised in the gap. A DX centre isn't ruled out.", "These further numbers aren't settled. A state at a charge of 0 isn't counted, since some of the charge is in a band. If it is counted, then by HSE06's own states, at +1 and 0, (+1/0) lies 0.32 eV inside the conduction band. The energy of so spread an electron depends on the cell. At its one k-point, the perfect crystal's lowest empty level lies 0.57 eV above the conduction-band bottom, and the electron gains up to 0.13 eV by exchange with itself."]}, "run_times": {"this_property": ["Our DFT code, r²SCAN single point (8 atoms, 4×4×4 k-mesh): 6 s on 4 vCPUs (AMD EPYC).", "Our DFT code, HSE06 single point with band energies (8 atoms, 5×5×5 k-mesh, bands at 2 k-points): 60 s on 16 vCPUs (AMD EPYC).", "Our DFT code, r²SCAN single point with band energies (8 atoms, 128 k-points, bands at 4 k-points): 11 s on 4 vCPUs (AMD EPYC).", "Our DFT code, r²SCAN DFPT Γ-point phonons, permittivity and Born charges with their ground state (8 atoms, 245 k-points, 980-point k-mesh for the density and further k-points of its own for the field's response): 62 s on 16 vCPUs (AMD EPYC).", "pydefect, finite-size charge corrections, 10 runs: 2 to 3 s each on 4 vCPUs, summing to 22 s.", "Its runs, timed or not, include those on the perfect crystal, and the semilocal search for the defect's structures."]}}